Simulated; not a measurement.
{"formula": "Bi3In5S12", "space_group": "C2/m", "property": "point defect", "of": {"defect": "S on Bi's site", "site": ["Bi", "4i", 0.3228, 0, 0.7698]}, "method": {"name": "DD-RSH-CAM supercell at one k-point, with the atoms held where r²SCAN left them after a search in PBEsol, and corrected for its size", "program": "VASP 6.6.1, with our DFT code for the band gap and the permittivities, and pydefect 0.10.1 for the correction"}, "notes": ["Only the nearest neighbours are listed, so longer bonds may be left out.", "The remaining notes are on the crystal's structure and ground state.", "With spin–orbit coupling a gap in r²SCAN is usually too narrow, so it needn't be nearer the real one than the gap without."], "caution": "Some of these results are doubtful; see the notes after them.", "values": {"host_band_gap_eV": 2.24, "stable_charges": null, "transition_levels": [{"charges": "+1/-1", "above_valence_band_eV": null, "below_conduction_band_eV": null}]}, "structure": {"cell": {"a": 33.42, "b": 3.893, "c": 14.465, "beta": 90.37}, "sites": [["Bi", "4i", 0.1344, 0, 0.4855], ["Bi", "4i", 0.3228, 0, 0.7698], ["Bi", "4i", 0.447, 0, 0.2903], ["In", "2a", 0, 0, 0], ["In", "2c", 0, 0, 0.5], ["In", "4i", 0.0699, 0, 0.22], ["In", "4i", 0.2179, 0, 0.9161], ["In", "4i", 0.3264, 0, 0.2799], ["In", "4i", 0.4022, 0, 0.0058], ["S", "4i", 0.0057, 0, 0.3186], ["S", "4i", 0.0621, 0, 0.9013], ["S", "4i", 0.1144, 0, 0.6816], ["S", "4i", 0.1251, 0, 0.1028], ["S", "4i", 0.1931, 0, 0.3483], ["S", "4i", 0.2217, 0, 0.7372], ["S", "4i", 0.2277, 0, 0.0902], ["S", "4i", 0.3185, 0, 0.459], ["S", "4i", 0.3376, 0, 0.1016], ["S", "4i", 0.397, 0, 0.6897], ["S", "4i", 0.4473, 0, 0.473], ["S", "4i", 0.4661, 0, 0.8947]], "relaxed_in": "r²SCAN", "starting_structure": "a calculated one from the Materials Project"}, "ground_state": {"method": "r²SCAN", "program": "our DFT code", "energy_above_hull_meV_per_atom": 10, "magnetic_order": "none"}, "notes_on_the_results": {"notes": ["Charges from +1 to −1 were calculated, in a supercell of 120 atoms whose images lie 11.7 Å apart. There, at one mean-value k-point, away from Γ, VASP relaxed 13 defect structures with PBEsol, and then, with r²SCAN, the best at each charge that the defect held. A relaxation stops, often at its first step in the second functional, once it is predicted to gain under 4 meV more in the first or 8 meV in the second, and that gain is counted. One that runs out of steps may have up to 50 meV left. The size correction (after Kumagai and Oba) uses a static permittivity of 28 to 63 by axis. Of three sites it is on the one that is lowest at a charge of +1, by 0.41 and 0.43 eV in PBEsol. Its other charges were started only there, and on another site its levels may differ. Of the six sites that Bi has, only three were calculated.", "VASP then ran DD-RSH-CAM on two of the defect's structures and on the perfect cell, with the atoms held. Those are the states that were stable in r²SCAN or might become so, and the hybrid hasn't tested any other charge. The valence-band top is the perfect cell's highest level, moved by r²SCAN's step from its k-point to the true top, and the gap of 2.2 eV is DD-RSH-CAM's by our DFT code. These values leave out spin–orbit coupling, which narrows the ground state's gap by 0.12 eV. DD-RSH-CAM's share of exact exchange falls from 100% at short range to 11% at long range, which is the inverse of the crystal's electronic permittivity, and is half way between at 0.4 Å.", "As the Fermi level rises through the gap, the defect's charge seems to go from +1 to −1. (+1/−1) isn't settled: at a charge of 0, the search for a trapped electron found only one that has at most a quarter of its orbital on any one atom, and whose depth this method can't give. Whatever that state's energy, the charges +1 and −1 cross 1.39 eV above the valence-band top and 0.85 eV below the conduction-band bottom, so the donor level is at least that deep. The charge of −1 may not be stable at all, since the state at a charge of 0 may lie lower.", "Counting from the valence-band top, the study from r²SCAN's energies, in HSE06's gap of 2.1 eV, has (+1/−1) unsettled at 1.26 eV.", "At a charge of +1, it has 5 S at 2.04 to 3.38 Å, where Bi had 5 S at 2.64 to 3.19 Å, and lies 0.8 Å off the site. At a charge of −1, it has 2 S at 2.07 Å, where Bi had 5 S at 2.64 to 3.19 Å (of which 3 S are now 3.27 to 3.44 Å away), and lies 0.4 Å off the site.", "The remaining notes are on the crystal's structure and ground state.", "The crystal's relaxation began in space group P1 with 40 atoms in the primitive cell, and ended within 0.03 Å of the higher symmetry of space group C2/m.", "The ground state's band edges weren't searched for again with spin–orbit coupling, so its gap with that may be too wide.", "Spin–orbit coupling narrows the gap in r²SCAN little, if at all. In our tests on such compounds of Pb, Bi or Po, that gap was typically 20 to 30% narrower than HSE06's, which may itself be too wide."], "on_the_method": {"known_error": "This sort of defect wasn't checked systematically, but donors' levels deeper than 0.1 eV were 0.4 eV from measured ones on average, and anion vacancies' 0.2 eV."}}, "run_times": {"this_property": ["Our DFT code, r²SCAN DFPT permittivity and Born charges with their ground state (40 atoms, 20 k-points, further k-points of its own for the field's response): 2.4 min on 16 vCPUs (AMD EPYC).", "Our DFT code, RPA@r²SCAN dielectric matrix at one q-point with its ground state (40 atoms, 2 k-points, 3,925 empty bands, 100 eV screening cutoff): 9.8 min on 16 vCPUs (Intel Xeon).", "Our DFT code, DD-RSH-CAM single point (40 atoms, 6 k-points): 4.7 min on 32 vCPUs (AMD EPYC).", "Our DFT code, DD-RSH-CAM's screened stand-in single point with band energies (40 atoms, 6 k-points, bands at 4 k-points): 10 min on 32 vCPUs (Intel Xeon).", "Our DFT code, r²SCAN single point, 2 runs (40 atoms): 12 s (10 k-points) and 76 s (48 k-points) on 16 vCPUs (Intel Xeon).", "Our DFT code, HSE06 single point with band energies (40 atoms, 6 k-points, bands at 4 k-points): 5.5 min on 32 vCPUs (Intel Xeon).", "Our DFT code, r²SCAN single point with band energies (40 atoms, 20 k-points, bands at 4 k-points): 17 s on 16 vCPUs (AMD EPYC).", "Our DFT code, r²SCAN DFPT Γ-point phonons, permittivity and Born charges with their ground state (40 atoms, 20 k-points, further k-points of its own for the field's response): 21 min on 16 vCPUs (Intel Xeon).", "Our DFT code, r²SCAN DFPT Γ-point phonons with their ground state (40 atoms, 64 k-points): 74 min on 16 vCPUs (Intel Xeon).", "pydefect, finite-size charge corrections, 17 runs: 2 to 5 s each on 4 vCPUs, summing to 56 s.", "Its runs, timed or not, include those on the perfect crystal, and the semilocal search for the defect's structures."]}}